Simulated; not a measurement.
{"material": "A free film of monoclinic (P2₁/c) ZrO2 with (-101) faces, 8 layers of cations thick, at its crystal's own lattice, bare", "series": ["A free film of ZrO2, about 1.5 nm thick, at its crystal's own lattice, bare. What changes is the phase and its face.", "A free film of a compound in the phase monoclinic (P2₁/c) with (-101) faces, 8 layers of cations thick, at its crystal's own lattice, bare. What changes is the compound.", "A free film of ZrO2 with faces that come from the fluorite cube's {110}, 8 layers of cations thick, at its crystal's own lattice, bare. What changes is the phase and its face.", "A free film of monoclinic (P2₁/c) ZrO2 with (-101) faces, at its crystal's own lattice, bare. What changes is the thickness.", "A free film of monoclinic (P2₁/c) ZrO2 with (-101) faces, 8 layers of cations thick, bare. What changes is the strain.", "A free film of monoclinic (P2₁/c) ZrO2 with (-101) faces, 8 layers of cations thick, at its crystal's own lattice, with both faces ended alike. What changes is the ending.", "A free film of monoclinic (P2₁/c) ZrO2 with (-101) faces, 8 layers of cations thick, at its crystal's own lattice, bare. What changes is the cell, in which a larger one allows more reconstructions."], "method": "Plane-wave PAW DFT in VASP 6.6.1, with static nuclei and a 600 eV cutoff, on a neutral periodic film of Zr16O32 with 14 Å of vacuum and a dipole correction. It was cut from the crystal's r²SCAN+rVV10 structure (indexed on a cell of 5.130, 5.234 and 5.291 Å at 90.0°, 99.1° and 90.0°), with a face of 5.234 × 6.760 Å at 90.0°. Energies are on a 2×1 k-mesh that is shifted off Γ. Levels are on a 2×2 one with Γ, which can miss a band's edge, and so are HSE06's energies, as differences from r²SCAN+rVV10's. One-shot HSE06 is HSE06's energy and levels on r²SCAN+rVV10's orbitals, without self-consistency. There is no vibrational energy, substrate or electrode. The learned potential PET-MAD, with an electrostatic term of ours, relaxed 232 arrangements of a face on 1 cut between the layers of cations, with the inside held, and then 10 whole films. It also relaxed 6 starts made from the forms that like films take at another thickness or strain, in a smaller cell or in a like compound. With steps from PET-MAD, r²SCAN+rVV10 relaxed 1 structure. No larger cell was searched, and no other phase unless this film or a like one fell into it. Every atom was free, with no symmetry. The other functionals' values are single points on that structure and on its crystal's. By our own marks, a film keeps its phase if at most a twentieth of its middle layers' bonds break, as few are new, and as vectors they lie within 0.42 Å of the crystal's on average. A bond that moves by over 1.2 Å counts as broken.", "known_errors": ["r²SCAN+rVV10's bare surface energies, as means over Wulff shapes, against 17 measured on oxides, nearly all by calorimetry on powders: 28% off on average (our mark is 25%), and 7 are too large in size; the changes between them are 79% off (mark 50%), and 37 of 49 go the right way. This missed our marks. The measurements disagree too: monoclinic ZrO2 has 3.45 J/m² by its heat of solution (Radha et al., 2009), and 1.93 by that of adsorbing water (Drazin and Castro, 2015).", "r²SCAN+rVV10's shifts of the outer atoms, against 18 from diffraction on TiO2, Al2O3, MgO and ZnO: 64% off on average (our mark is 40%), and 12 are too large in size; 16 of 18 have the right sign. This missed our marks.", "The crystals' ionisation energies in HSE06, one-shot or self-consistent, against 9 from photoemission on oxides and GaN: 7% off on average (our mark is 10%), and 3 are too large in size; the changes between them are 71% off (mark 50%), and 24 of 27 go the right way. This missed our marks.", "A search with twice the effort, from another seed, found a lower form, by over 0.02 J/m², in 0 of 40 bare films that keep their phase. The largest gain was 0.00 J/m², or 0% of their mean surface energy.", "The records give the forms so found, but a film with no such start may have missed as much.", "In PBEsol, Quantum ESPRESSO's energies for each area differ from VASP's by 1.1% on average, in 82 of our bare films.", "On average over the 319 of our bare ZrO2 films that had both, one-shot HSE06 differs from self-consistent HSE06 by 0.2% in the energy for each area, +0.05 eV (+0.6%) in the ionisation energy and +0.12 eV (+2.4%) in the gap."], "thickness_at_the_crystal's_density_nm": 1.59, "r²SCAN+rVV10_phase": "Of the 78 bonds that its middle has as cut, it has broken 0, and it has made 0 new. As vectors they lie 0.17 Å from the crystal's. The coordination there is 6.8. So it keeps its phase.", "energies": {"about": "The film's energy over that of its crystal, for the area of its two faces, so it's their mean.", "surface_energy_J_per_m2": {"r²SCAN+rVV10": 1.654, "r²SCAN": 1.465, "PBEsol": 1.342, "LDA": 1.517, "one-shot HSE06": 1.367, "HSE06": 1.367, "spread_as_percent_of_the_main_value": 19}, "the_compound's_usual_phase": "monoclinic (P2₁/c)", "the_film's_energy_over_that_phase's_crystal_meV_per_cation": {"r²SCAN+rVV10": 456.6, "r²SCAN": 404.5, "PBEsol": 370.3, "LDA": 418.7, "one-shot HSE06": 377.4, "HSE06": 377.2}}, "r²SCAN+rVV10_stress": {"about": "The film's stress beyond its crystal's, as the mean of its two faces. It's positive where a face would shrink, and x is along the cell's first axis.", "surface_stress_N_per_m": {"xx": -3.57, "yy": 1.62, "xy": -0.02}}, "levels_eV": {"the_top's_vacuum_over_the_bottom's": {"r²SCAN+rVV10": 0.0, "r²SCAN": 0.0, "PBEsol": 0.0, "LDA": 0.0, "HSE06": 0.0}, "about_the_edges": "Against the vacuum beside each face. The film's own edges are its last filled and first empty levels, wherever in the film they lie. The crystal's edges are those of the bulk, placed by the mean potential at the middle layers' cations, so they leave out surface states and confinement.", "the_film's_own_edges": {"r²SCAN+rVV10": {"top": {"ionisation_energy": 6.73, "electron_affinity": 2.38}, "bottom": {"ionisation_energy": 6.73, "electron_affinity": 2.38}, "gap": 4.35}, "one-shot HSE06": {"top": {"ionisation_energy": 7.47, "electron_affinity": 1.92}, "bottom": {"ionisation_energy": 7.48, "electron_affinity": 1.92}, "gap": 5.55}, "HSE06": {"top": {"ionisation_energy": 7.41, "electron_affinity": 1.96}, "bottom": {"ionisation_energy": 7.41, "electron_affinity": 1.96}, "gap": 5.44}}, "the_crystal's_edges": {"r²SCAN+rVV10": {"top": {"ionisation_energy": 6.67, "electron_affinity": 2.53}, "bottom": {"ionisation_energy": 6.67, "electron_affinity": 2.53}, "gap": 4.14}, "one-shot HSE06": {"top": {"ionisation_energy": 7.41, "electron_affinity": 2.09}, "bottom": {"ionisation_energy": 7.41, "electron_affinity": 2.09}, "gap": 5.31}, "HSE06": {"top": {"ionisation_energy": 7.34, "electron_affinity": 2.11}, "bottom": {"ionisation_energy": 7.34, "electron_affinity": 2.12}, "gap": 5.22}}}, "r²SCAN+rVV10_structure": {"about": "Coordinations are Hoppe's effective ones, with their weighted bond lengths. An anion's charge is Bader's, with its hydrogens'. A face's anions are those down to 1.2 Å under its outer layer of cations.", "space_group_within_0.05_A": "P2_1", "its_cut_leaves_two_like_faces": true, "the_crystal": {"coordination": 6.7, "bond_A": 2.143, "bader_charge_e": 2.67, "anions": ["4 O on 3 cations at 2.10 Å, -1.31 e", "4 O on 4 cations at 2.21 Å, -1.36 e"]}, "layers_of_cations_from_the_top": {"coordination": [4.8, 6.8, 6.9, 6.8, 6.8, 6.9, 6.8, 4.8], "bond_A": [2.044, 2.14, 2.162, 2.141, 2.141, 2.162, 2.14, 2.044], "bader_charge_e": [2.59, 2.66, 2.67, 2.68, 2.68, 2.67, 2.66, 2.59]}, "spacings_between_them_A": [1.738, 1.867, 2.006, 1.911, 2.006, 1.866, 1.737], "their_changes_from_the_crystal's_percent": [-12.3, -5.8, 1.2, -3.6, 1.2, -5.9, -12.4], "each_face's_anions_and_any_foreign_ones_inside": {"top": ["1 O on 2 cations at 2.01 Å, -1.29 e", "3 O on 3 cations at 2.11 Å, -1.31 e"], "bottom": ["1 O on 2 cations at 2.01 Å, -1.29 e", "3 O on 3 cations at 2.11 Å, -1.31 e"]}, "cell_A": [[5.234, 0.0, 0.0], [0.0, 6.76, 0.0], [0.0, 0.0, 29.2]], "fractional_positions": {"O": "0.0140 0.8411 0.7599; 0.7556 0.3834 0.7376; 0.2303 0.3375 0.7280; 0.6034 0.0625 0.7025; 0.7270 0.6561 0.6732; 0.0938 0.9817 0.6718; 0.2527 0.6076 0.6653; 0.8751 0.3335 0.6398; 0.3969 0.1902 0.6248; 0.7540 0.9066 0.6036; 0.2386 0.8396 0.5920; 0.6391 0.5800 0.5687; 0.1348 0.4282 0.5656; 0.7453 0.1666 0.5388; 0.2587 0.1014 0.5284; 0.8600 0.8388 0.5013; 0.3598 0.6805 0.4987; 0.7586 0.4178 0.4715; 0.2453 0.3526 0.4611; 0.6345 0.0909 0.4343; 0.1385 0.9391 0.4312; 0.7382 0.6797 0.4080; 0.2537 0.6126 0.3963; 0.8967 0.3289 0.3752; 0.3747 0.1859 0.3600; 0.7521 0.9116 0.3346; 0.5935 0.5374 0.3282; 0.2264 0.8632 0.3267; 0.1027 0.4569 0.2975; 0.7298 0.1820 0.2719; 0.2549 0.1361 0.2623; 0.5130 0.6782 0.2401", "Zr": "0.9661 0.1023 0.7275; 0.0046 0.5958 0.7222; 0.5194 0.3649 0.6775; 0.4603 0.8851 0.6531; 0.9578 0.6184 0.6079; 0.0408 0.1354 0.5948; 0.5373 0.8779 0.5405; 0.4623 0.3856 0.5249; 0.9621 0.1335 0.4750; 0.0373 0.6412 0.4595; 0.5404 0.3838 0.4050; 0.4574 0.9008 0.3920; 0.9599 0.6343 0.3469; 0.0188 0.1543 0.3224; 0.5039 0.9237 0.2777; 0.4654 0.4171 0.2725"}}, "run_times": ["a crystal's r²SCAN+rVV10 relaxation in VASP, with steps from PET-MAD, 10 runs (12 to 24 atoms): 274 to 1,537 s each on 16 vCPUs (AMD EPYC, Intel Xeon).", "a search of the faces with the learned potential PET-MAD, 2 runs (48 atoms): 136 to 309 s each on 16 vCPUs (Intel Xeon).", "a film's r²SCAN+rVV10 relaxation in VASP, with steps from PET-MAD (48 atoms): 1,374 s on 16 vCPUs (AMD EPYC).", "relaxations with the learned potential PET-MAD (48 atoms): 42 s on 8 vCPUs (AMD EPYC).", "a film's single points in VASP, in r²SCAN+rVV10, r²SCAN, PBEsol and the LDA, with Bader's charges by critic2 (48 atoms): 662 s on 16 vCPUs (AMD EPYC).", "a film's one-shot HSE06 single point in VASP, after one in r²SCAN+rVV10 (48 atoms): 820 s on 16 vCPUs (AMD EPYC).", "a film's HSE06 single point in VASP, after one in r²SCAN+rVV10 (48 atoms): 4,230 s on 32 vCPUs (Intel Xeon).", "a crystal's single points in VASP, in r²SCAN+rVV10, r²SCAN, PBEsol and the LDA, with Bader's charges by critic2 (12 atoms): 153 s on 8 vCPUs (AMD EPYC).", "a crystal's one-shot HSE06 single point in VASP, after one in r²SCAN+rVV10, 2 runs (12 atoms): 177 to 197 s each on 8 vCPUs (AMD EPYC).", "a crystal's HSE06 single point in VASP, after one in r²SCAN+rVV10 (12 atoms): 1,122 s on 16 vCPUs (AMD EPYC).", "a crystal's single points in VASP, in r²SCAN+rVV10, r²SCAN, PBEsol and the LDA, with Bader's charges by critic2 (12 atoms): 179 s on 16 vCPUs (AMD EPYC).", "a crystal's HSE06 single point in VASP, after one in r²SCAN+rVV10 (12 atoms): 1,148 s on 32 vCPUs (AMD EPYC).", "a crystal's r²SCAN+rVV10 relaxation in VASP, with steps from PET-MAD, 2 runs (12 atoms): 330 to 446 s each on 8 vCPUs (Intel Xeon)."]}